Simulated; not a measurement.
{"formula": "SrAu2Se2", "space_group": "I4_1/amd", "property": "band gap", "method": {"name": "HSE06, without phonons or spin–orbit coupling, but for the values that name the coupling", "program": "dft", "known_error": "In our tests on 150 semiconductors to which it gave 1 to 4 eV, HSE06 missed the measured gap by 0.3 eV on average, and was up to about 1 eV too narrow in ionic ones."}, "notes": ["The change that spin–orbit coupling makes to the gap is from HSE06 made self-consistent with it.", "In our tests on 16 gaps under 4 eV, HSE06 with the coupling was 0.2 eV narrower than measured on average, and it can be 1 eV narrower in an ionic crystal.", "Coordinates of k are in the reciprocal axes of the conventional cell."], "values": {"band_gap_eV": 2.27, "gap_type": "indirect", "valence_top_at": "Γ", "conduction_bottom_at": "zone-boundary point k = (0, 0, 1)", "least_direct_gap_eV": 2.5, "least_direct_gap_at": "zone-boundary point k = (0, 0, 1)", "band_gap_with_spin_orbit_eV": 2.05, "least_direct_gap_with_spin_orbit_eV": 2.23}, "structure": {"origin_choice": 2, "cell": {"a": 6.272, "c": 13.273}, "sites": [["Sr", "4a", 0, 0.75, 0.125], ["Au", "8d", 0, 0, 0.5], ["Se", "8e", 0, 0.25, 0.1098]], "relaxed_in": "r²SCAN+rVV10", "starting_structure": "a calculated one, made by putting other elements into a structure from the Materials Project or the Crystallography Open Database and relaxing it with the learned potential PET-OMat"}, "ground_state": {"method": "r²SCAN+rVV10", "program": "dft", "energy_above_hull_meV_per_atom": 64, "band_gap_eV": 1.69, "band_gap_with_spin_orbit_eV": 1.48, "magnetic_order": "none"}, "run_times": {"this_property": ["HSE06 single point with band energies, 2 runs (10 atoms, bands at 1 k-point): 17 s (16 k-points) and 25 s (32 k-points) on 16 vCPUs (AMD EPYC).", "HSE06+SOC single point with band energies (10 atoms, 16 k-points, bands at 1 k-point): 95 s on 16 vCPUs (AMD EPYC).", "Together these used 37 vCPU-minutes."]}}